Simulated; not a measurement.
{"formula": "C18H19N", "space_group": "C2", "property": "band gap", "method": {"name": "HSE06, without phonons or spin–orbit coupling, but for the values that name the coupling", "program": "dft", "known_error": "In our tests on crystals of molecules or rare-gas atoms, HSE06's gap was 2 to 4.6 eV narrower than our G₀W₀'s and 3.8 narrower than one measured band gap, though 0.3 above one edge of absorption."}, "notes": ["HSE06's band edges were sought on its k-mesh, at points where the ground state's bands lie at or near their edges, and where its own levels pointed to a narrower gap. So a place that symmetry doesn't fix is usually taken from those bands, and is only rough.", "Coordinates of k are in the reciprocal axes of the conventional cell."], "values": {"band_gap_eV": 4.13, "gap_type": "indirect", "valence_top_at": "zone-boundary point k = (1, 0, −0.5)", "conduction_bottom_at": "near k = (0.08, 0.36, 0.47)", "least_direct_gap_eV": 4.18, "least_direct_gap_at": "near k = (0.37, 0.31, 0.46)", "band_gap_with_spin_orbit_eV": 4.13}, "structure": {"cell": {"a": 17.41, "b": 6.177, "c": 12.384, "beta": 93.88}, "sites": [["C", "4c", 0.0031, -0.0082, 0.3189], ["C", "4c", 0.0652, 0.922, 0.1482], ["C", "4c", 0.0724, 0.0436, 0.2555], ["C", "4c", 0.0835, 0.4194, 0.3406], ["C", "4c", 0.0948, 0.2857, 0.239], ["C", "4c", 0.1202, 0.3095, 0.4398], ["C", "4c", 0.1216, 0.3979, 0.5427], ["C", "4c", 0.1309, 0.6393, 0.8756], ["C", "4c", 0.1327, 0.5726, 0.7685], ["C", "4c", 0.1543, 0.5, 0.9597], ["C", "4c", 0.1542, 0.1063, 0.4265], ["C", "4c", 0.155, 0.0205, 0.3139], ["C", "4c", 0.1561, 0.283, 0.6308], ["C", "4c", 0.1571, 0.3639, 0.7434], ["C", "4c", 0.18, 0.2118, 0.2423], ["C", "4c", 0.1804, 0.2938, 0.9354], ["C", "4c", 0.1817, 0.2263, 0.8288], ["C", "4c", 0.1864, 0.0032, 0.5184], ["H", "4c", 0.003, 0.8199, 0.3396], ["H", "4c", 0.0013, 0.083, 0.3941], ["H", "4c", 0.0157, 0.9833, 0.0982], ["H", "4c", 0.022, 0.4448, 0.3508], ["H", "4c", 0.05, 0.0262, 0.7302], ["H", "4c", 0.0555, 0.7494, 0.1615], ["H", "4c", 0.0695, 0.3653, 0.1661], ["H", "4c", 0.0955, 0.5551, 0.5541], ["H", "4c", 0.109, 0.5803, 0.3328], ["H", "4c", 0.1116, 0.8018, 0.8931], ["H", "4c", 0.116, 0.9387, 0.1019], ["H", "4c", 0.1166, 0.6873, 0.7049], ["H", "4c", 0.1532, 0.5523, 0.0431], ["H", "4c", 0.1849, 0.8655, 0.3097], ["H", "4c", 0.1979, 0.1566, 0.1646], ["H", "4c", 0.2002, 0.1844, 0.9997], ["H", "4c", 0.2015, 0.0655, 0.8098], ["H", "4c", 0.213, 0.8446, 0.5115], ["H", "4c", 0.2231, 0.3222, 0.2792], ["N", "4c", 0.1878, 0.0875, 0.6175]], "relaxed_in": "r²SCAN+rVV10", "starting_structure": "a measured one from the Crystallography Open Database"}, "ground_state": {"method": "r²SCAN+rVV10", "program": "dft", "energy_above_hull_meV_per_atom": 145, "band_gap_eV": 3.44, "magnetic_order": "none"}, "notes_on_the_results": {"notes": ["Spin–orbit coupling doesn't change the gap in r²SCAN on this structure, and so is taken not to change HSE06's.", "The remaining notes are on the crystal's structure and ground state.", "Its volume ends 6% smaller than in the measured structure from which it began. The calculation leaves out thermal and zero-point expansion."]}, "run_times": {"this_property": ["HSE06 single point with band energies (76 atoms, 9 k-points, bands at 7 k-points): 40 s on 16 vCPUs (AMD EPYC).", "r²SCAN single point, 2 runs (76 atoms): 9 s (16 k-points) and 35 s (60 k-points) on 16 vCPUs.", "r²SCAN single point with band energies, 3 runs (76 atoms, 16 k-points): from 19 s (bands at 17 k-points) to 62 s (bands at 53 k-points) on 16 vCPUs (Intel Xeon), summing to 1.9 min.", "r²SCAN+SOC single point with band energies (76 atoms, 16 k-points, with a search for the band edges over many further k-points): 2.4 min on 16 vCPUs (Intel Xeon).", "Together these used 90 vCPU-minutes.", "Of these, the runs added for a study of the band edges with spin–orbit coupling (methods run: r²SCAN, r²SCAN+SOC) used 80 vCPU-minutes.", "A calculation may also rest on runs that weren't added for it."]}}